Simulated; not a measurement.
{"formula": "Pb2ZrTiO6", "space_group": "P4mm", "property": "orbital make-up of the electronic states", "method": {"name": "r²SCAN, with Löwdin's projections of the states", "program": "our DFT code", "known_error": "In our tests on 61 crystals, our DFT code and VASP agreed within 0.05 eV on a centre and 1 point on a share nine times in ten, but another choice of orbitals often changes a share by 10 to 60% of itself, and typically moves a centre by 0.1 eV, or by 0.3 for an early metal's d and 0.7 for a metal's p."}, "notes": ["Our DFT code projects the states on free atoms' orbitals, made orthogonal by Löwdin's method, and our own script averages over energy, so counts and shares are approximate.", "A shell's centre is the mean energy of the middle 80% of its filled states, over all its element's atoms, and its marks are the means around their 10% and 90% points. Its count includes its share of the bonds, so a formally empty shell has one too.", "What a shell has below the lowest energy that is counted, as in the 2s bands of N, O and F, is left out, so its count can be short.", "Energies are from the valence-band top, and states are counted down to −12 eV, or −17 for Pb 6s. A shell may have gaps between its marks, so its centre is a mean and needn't be a level. Weight in a distant band can pull a mark far out, and the centre too.", "The shares of the highest filled and the lowest empty state are means over any states that are degenerate with them. Those within 0.3 eV can differ, since a flatter band nearby can outweigh that state.", "The rest of the states lies in shells that aren't named, such as most elements' outer s, or in no orbital, as between the atoms. Most metals' empty p shells aren't projected on, so their neighbours' counts and shares take in part of that weight.", "These states are calculated without spin–orbit coupling, which would split Pb 6p.", "The remaining notes are on the crystal's structure and ground state.", "The gap in r²SCAN is typically 20 to 30% too narrow, by our tests."], "structure": {"cell": {"a": 3.999, "c": 8.565}, "sites": [["Pb", "1a", 0, 0, 0], ["Pb", "1a", 0, 0, 0.4698], ["Zr", "1b", 0.5, 0.5, 0.711], ["Ti", "1b", 0.5, 0.5, 0.2056], ["O", "1b", 0.5, 0.5, 0.4109], ["O", "1b", 0.5, 0.5, 0.9393], ["O", "2c", 0.5, 0, 0.1733], ["O", "2c", 0.5, 0, 0.6519]], "relaxed_in": "r²SCAN", "starting_structure": "a calculated one from the Materials Project"}, "values": {"filled_shells": {"Pb 6s": {"electrons_per_atom": 1.8, "centre_eV": -5.64, "lower_mark_eV": -7.4, "upper_mark_eV": -0.9}, "Pb 6p": {"electrons_per_atom": 0.9, "centre_eV": -3.3, "lower_mark_eV": -4.6, "upper_mark_eV": -1.3}, "Zr 4d": {"electrons_per_atom": 1.8, "centre_eV": -3.51, "lower_mark_eV": -5.5, "upper_mark_eV": -1.8}, "Ti 3d": {"electrons_per_atom": 2.0, "centre_eV": -3.38, "lower_mark_eV": -5.1, "upper_mark_eV": -1.7}, "O 2p": {"electrons_per_atom": 4.9, "centre_eV": -2.54, "lower_mark_eV": -4.6, "upper_mark_eV": -1.0}}, "shares_within_0.3_eV_of_the_valence_band_top_percent": {"O 2p": 68, "Pb 6s": 24, "Pb 6p": 5, "Zr 4d": 1, "Ti 3d": 1, "the rest": 1}, "shares_within_0.3_eV_of_the_conduction_band_bottom_percent": {"Ti 3d": 96, "O 2p": 3, "Pb 6p": 1, "the rest": 1}, "shares_of_the_highest_filled_state_percent": {"O 2p": 71, "Pb 6s": 24, "Pb 6p": 4, "the rest": 1}, "shares_of_the_lowest_empty_state_percent": {"Ti 3d": 100}}, "ground_state": {"method": "r²SCAN", "program": "our DFT code", "energy_above_hull_meV_per_atom": 37, "magnetic_order": "none"}, "notes_on_the_results": {"notes": ["The remaining notes are on the crystal's structure and ground state.", "Another structure of this formula, one from the Materials Project in space group P4mm too but with its atoms arranged differently, lies 16 meV per atom below the crystal."]}, "run_times": {"this_property": ["Our DFT code, r²SCAN single point with density of states (10 atoms, 147 k-points, 1,372-point k-mesh for the density of states): 12 s on 16 vCPUs (AMD EPYC)."]}}